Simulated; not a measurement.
{"formula": "Y2MgPt3Si4", "space_group": "P-4m2", "property": "orbital make-up of the electronic states", "method": {"name": "r²SCAN, with Löwdin's projections of the states", "program": "our DFT code", "known_error": "In our tests on 61 crystals, our DFT code and VASP agreed within 0.05 eV on a centre and 1 point on a share nine times in ten, but another choice of orbitals often changes a share by 10 to 60% of itself, and typically moves a centre by 0.1 eV, or by 0.3 for an early metal's d and 0.7 for a metal's p."}, "notes": ["Our DFT code projects the states on free atoms' orbitals, made orthogonal by Löwdin's method, and our own script averages over energy, so counts and shares are approximate.", "A shell's centre is the mean energy of the middle 80% of its filled states, over all its element's atoms, and its marks are the means around their 10% and 90% points. Its count includes its share of the bonds, so a formally empty shell has one too.", "Energies are from the Fermi level, and states are counted down to −12 eV, or −17 for Y 4d and Si 3p. A shell may have gaps between its marks, so its centre is a mean and needn't be a level. Weight in a distant band can pull a mark far out, and the centre too.", "Densities of states are of both spins, and are converged to about 5%, except beside narrow peaks and in dips. Those at the Fermi level are averaged over about 0.1 eV, so beside a steep edge they take in its tail.", "The rest of the states lies in shells that aren't named, such as most elements' outer s, or in no orbital, as between the atoms. Most metals' empty p shells aren't projected on, so their neighbours' counts and shares take in part of that weight.", "The d shell of Y is wide enough to take in part of the neighbours' states, so its weight in the filled states and at the Fermi level can be too high.", "These states are calculated without spin–orbit coupling, which would split Pt 5d."], "structure": {"cell": {"a": 4.115, "c": 10.384}, "sites": [["Y", "2g", 0, 0.5, 0.2568], ["Mg", "1a", 0, 0, 0], ["Pt", "1b", 0.5, 0.5, 0], ["Pt", "2g", 0, 0.5, 0.621], ["Si", "1c", 0.5, 0.5, 0.5], ["Si", "1d", 0, 0, 0.5], ["Si", "2g", 0, 0.5, 0.8511]], "relaxed_in": "r²SCAN", "starting_structure": "a calculated one from the Alexandria database"}, "values": {"filled_shells": {"Y 4d": {"electrons_per_atom": 2.2, "centre_eV": -2.78, "lower_mark_eV": -7.9, "upper_mark_eV": -0.5}, "Pt 5d": {"electrons_per_atom": 9.0, "centre_eV": -4.54, "lower_mark_eV": -6.7, "upper_mark_eV": -2.2}, "Si 3p": {"electrons_per_atom": 3.1, "centre_eV": -3.84, "lower_mark_eV": -7.4, "upper_mark_eV": -0.8}}, "states_at_the_fermi_level_per_eV_per_atom": 0.27, "mean_states_per_eV_per_atom_in_ranges_from_the_fermi_level": {"−1.5 to 0 eV": 0.43, "−0.3 to 0 eV": 0.3, "0 to 0.3 eV": 0.27, "0 to 1.5 eV": 0.26}, "shares_at_the_fermi_level_percent": {"Si 3p": 36, "Y 4d": 29, "Pt 5d": 18, "the rest": 17}, "states_at_the_fermi_level_per_eV_per_atom_of_its_element": {"Y 4d": 0.39, "Pt 5d": 0.16, "Si 3p": 0.24}}, "ground_state": {"method": "r²SCAN", "program": "our DFT code", "energy_above_hull_meV_per_atom": 15, "magnetic_order": "none"}, "notes_on_the_results": {"notes": ["Within 1.5 eV of the Fermi level the density of states, per eV and atom and averaged over about 0.1 eV, is highest (0.61) at the lower end of that range. Within 1.5 eV of the Fermi level it is lowest (0.22) at +1.10 eV."]}, "run_times": {"this_property": ["Our DFT code, r²SCAN single point with density of states (10 atoms, 324 k-points, 1,792-point k-mesh for the density of states): 29 s on 16 vCPUs (AMD EPYC)."]}}